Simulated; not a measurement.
{"formula": "La3TlC", "space_group": "Pm-3m", "property": "relaxed structure and formation energy", "method": {"name": "r²SCAN", "program": "our DFT code", "known_error": "On alloys and other crystals with few anions or none in our tests, it missed measured formation enthalpies by 0.05 eV per atom and volumes by 1.5% on average. Its competing phases and elements may have used one too. Put on one zero, their energies agreed within 0.13 meV per atom in nine of ten, but about one magnetic run in fifty ended in another state."}, "notes": ["A learned potential took the relaxation's first steps, and DFT finished it. No distortion of lower symmetry was looked for, except any that an order of spins or orbitals brings, so the crystal may be unstable against one.", "The values with spin–orbit coupling rest on a further run, with no atom moved. All the others leave it out. In our tests on six compounds, our DFT code and VASP differed by 0.01 eV per atom on average in the coupling's effect on the formation energy.", "The hull is built from a list of measured and predicted phases of these elements, in the same method. Most of those were relaxed by a learned potential and then loosely by DFT, which in a few left the potential's cell as it was.", "Without spin–orbit coupling, which lowers free atoms of Tl, Pb, Bi and Po, the cohesive energy is too high.", "The states at the Fermi level are averaged over about 0.1 eV.", "The formation energy is relative to double hcp La, hcp Tl and graphite.", "Our list of phases has no other structure of this formula, so none was compared."], "values": {"formation_energy_eV_per_atom": -0.419, "energy_above_hull_meV_per_atom": 0, "cohesive_energy_eV_per_atom": 4.72, "band_gap_eV": 0.0, "states_at_fermi_level_per_eV_per_atom": 0.55, "unenhanced_sommerfeld_coefficient_mJ_per_K2_per_mol_of_atoms": 1.3, "density_g_per_cm3": 7.29, "volume_Å3_per_atom": 28.84, "magnetic_order": "none", "formation_energy_with_spin_orbit_eV_per_atom": -0.44, "band_gap_with_spin_orbit_eV": 0.0, "states_at_fermi_level_with_spin_orbit_per_eV_per_atom": 0.55, "dimensions_of_bonding": 3, "is_polar": false, "nearest_neighbours_Å": {"La–C": 2.62, "La–Tl": 3.71}, "neighbours": {"La": "2 C at 2.62 Å (180° apart), 8 La at 3.71 Å and 4 Tl at 3.71 Å", "Tl": "12 La at 3.71 Å [cuboctahedron]", "C": "6 La at 2.62 Å [CLa₆ octahedron]"}, "lowest_mixture_of_other_formulas": [{"formula": "La9Tl3C2", "space_group": "P-3m1", "share_of_atoms": 0.824, "formation_energy_eV_per_atom": -0.427, "structure_is_from": "Alexandria"}, {"formula": "La4C7", "space_group": "P2_1/c", "share_of_atoms": 0.129, "formation_energy_eV_per_atom": -0.325, "structure_is_by_analogy": true}, {"formula": "LaTl", "space_group": "P4/mmm", "share_of_atoms": 0.047, "formation_energy_eV_per_atom": -0.54, "structure_is_by_analogy": true}], "energy_above_that_mixture_meV_per_atom": -1}, "structure": {"cell": {"a": 5.244}, "sites": [["La", "3c", 0, 0.5, 0.5], ["Tl", "1a", 0, 0, 0], ["C", "1b", 0.5, 0.5, 0.5]], "relaxed_in": "r²SCAN", "before_relaxation": {"source": "a calculated one from the Materials Project", "space_group": "Pm-3m", "cell": {"a": 5.241}, "sites": [["La", "3c", 0, 0.5, 0.5], ["Tl", "1a", 0, 0, 0], ["C", "1b", 0.5, 0.5, 0.5]]}}, "notes_on_the_results": {"notes": ["The relaxed crystal is itself among the listed phases, one from the Materials Project, and the Materials Project or the COD lists a sample in its space group.", "No lower state came from starting with parallel spins."]}, "run_times": {"relaxation_and_ground_state": ["Our DFT code, r²SCAN single point, 5 runs (5 atoms): from 5 s (256 k-points, light settings) to 9 s (256 k-points, spin-polarised, light settings) on 4 vCPUs (AMD EPYC), summing to 36 s.", "Our DFT code, r²SCAN relaxation (5 atoms, 256 k-points, 4 steps): 8 s on 4 vCPUs (AMD EPYC).", "Our DFT code, r²SCAN single point with band energies (5 atoms, 500 k-points, bands at 78 k-points): 12 s on 4 vCPUs (AMD EPYC).", "Our DFT code, r²SCAN single point with density of states (5 atoms, 128 k-points, 1,024-point k-mesh for the density of states): 5 s on 4 vCPUs (AMD EPYC).", "Our DFT code, r²SCAN+SOC single point with density of states (5 atoms, 128 k-points, 1,024-point k-mesh for the density of states): 8 s on 16 vCPUs (AMD EPYC).", "Together these used 6.2 vCPU-minutes."]}}